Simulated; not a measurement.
{"formula": "BeO", "space_group": "P6_3mc", "property": "the elastic constants, and the bulk, shear and Young's moduli, in HSE06", "method": {"name": "small strains in HSE06, starting from the crystal as relaxed in HSE06", "program": "dft", "run_in": "HSE06", "as_run": ["The DFT code strained the relaxed crystal in HSE06. Its stresses are corrected for a coarse k-mesh by runs of r²SCAN."], "in_general": "The crystal is relaxed in HSE06, with D3 dispersion if its ground state is in HSE06+D3 or has layers, chains or molecules, and strained slightly along each independent direction, in its magnetic order. Each cell's atoms are relaxed on a coarse k-mesh, and r²SCAN's change of stress on a fine one corrects for that, except in magnetic, correlated or nearly gapless insulators. The moduli are Hill's means at 0 K. The DFT code relaxes the crystal and each strained cell's atoms, and gives the stresses. Our own scripts combine them and fit the constants."}, "notes": ["The DFT code strained the relaxed crystal in HSE06. Its stresses are corrected for a coarse k-mesh by runs of r²SCAN."], "structure": {"cell": {"a": 2.686, "c": 4.359}, "sites": [["Be", "2b", "1/3", "2/3", 0], ["O", "2b", "1/3", "2/3", 0.3779]], "relaxed_in": "HSE06", "starting_structure": "a measured one from the Crystallography Open Database"}, "values": {"bulk_modulus_in_HSE06_in_GPa": 228, "shear_modulus_in_HSE06_in_GPa": 167, "Young's_modulus_in_HSE06_in_GPa": 402}, "notes_on_the_results": {"notes": ["Elastic constants in GPa (atoms relaxed under strains of about 1%, x along a and y in the plane of a and b): C₁₁ = 464, C₁₂ = 128, C₁₃ = 91.4, C₃₃ = 502, C₄₄ = 149.", "A polycrystal, by Hill's mean: bulk modulus 228 GPa, shear modulus 167 GPa, Young's modulus 402 GPa, Poisson's ratio 0.21.", "Held at the hybrid's lattice and not its own, and with its atoms relaxed, r²SCAN gives a bulk modulus of 230 GPa and a shear modulus of 168 GPa."]}, "run_times": {"this_calculation": ["r²SCAN relaxation in a fixed cell for the elastic constants, 5 runs (4 atoms, 847 k-points): from 3 s (3 steps) to 11 s (4 steps) on 4 vCPUs (Intel Xeon), summing to 32 s.", "HSE06 relaxation in a fixed cell for the elastic constants, 4 runs (4 atoms, 144 k-points, 1 step): 2 to 4 s each on 16 vCPUs (Intel Xeon), summing to 11 s.", "r²SCAN single point for the elastic constants, 8 runs (4 atoms): from 1 s (144 k-points) to 3 s (847 k-points) on 4 vCPUs (Intel Xeon), summing to 14 s.", "Together these used 6.0 vCPU-minutes."]}}